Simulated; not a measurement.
{"formula": "Sr2AlIrO6", "space_group": "Fm-3m", "property": "magnetocrystalline anisotropy and orbital moments", "method": {"name": "r²SCAN with spin–orbit coupling, by second variation with a local stand-in for r²SCAN's exchange–correlation kernel in the spins' response", "program": "dft", "known_error": "On 20 ferromagnetic metals in our tests, given their measured structures and orders, it had the measured easy direction for 15 and the anisotropy constant within a factor of two for 10, but another order can reverse its sign."}, "notes": ["These values belong to the calculated collinear order, which may well not be the real one, and another order would have others.", "The finest k-mesh has 1,568 points, with 130 empty bands and a smearing of 0.1 eV.", "In the calculated order, spins are opposed in half of the Ir–Ir pairs at 5.45 Å and in all at 7.71 Å. The real crystal's pattern can be another.", "The remaining notes are on the crystal's structure and ground state.", "Without a U, r²SCAN can turn an insulating oxide or halide with moments into a metal.", "The magnetic orders were compared without spin–orbit coupling, which is strong on Ir, and can change which is lowest.", "r²SCAN can give a metal moments that are too large, or that the real one lacks, and can choose the wrong order."], "caution": "The crystal's structure or ground state is in some doubt; see the notes after the results.", "values": {"anisotropy_constant_MJ_per_m3": null}, "structure": {"cell": {"a": 7.707}, "sites": [["Sr", "8c", 0.25, 0.25, 0.25], ["Al", "4a", 0, 0, 0], ["Ir", "4b", 0.5, 0.5, 0.5], ["O", "24e", 0.2456, 0, 0]], "relaxed_in": "r²SCAN", "starting_structure": "a calculated one from the Alexandria database"}, "ground_state": {"method": "r²SCAN", "program": "dft", "energy_above_hull_meV_per_atom": 0, "magnetic_order": "antiferromagnetic"}, "notes_on_the_results": {"notes": ["None of the figures below is given as a value, since it is an oxide or a halide that comes out as a metal, which is often false and then spoils the anisotropy.", "Spin–orbit coupling is added to the collinear state by second variation. In r²SCAN the spin moments within atomic spheres are Ir ±0.69, O ±0.11 μB.", "The spins come out lying in the plane at right angles to [1 1 −1]. Along [1 1 −1] they cost 0.96 meV per magnetic atom more, so K = −1.34 MJ/m³, to within about 0.15 from the k-points and their smearing. The order has less symmetry than the crystal, and this is for the domain whose spins are reversed by the shortest step along [110] and kept by that along [011].", "Orbital moments within atomic spheres, in second variation, with the spins along [1 1 −1] and then along [1 −1 0], and positive where parallel to the atom's spin: Ir 0.178 and 0.182; O 0.016 and 0.016 μB.", "The remaining notes are on the crystal's structure and ground state.", "The Ir ions lie on a symmetry axis and, by a rough count from the net moment, may have their d level partly filled. Uniform strains that split it led to no clearly lower state, but no run started from a Jahn–Teller distortion that alternates from ion to ion. So r²SCAN could have missed a gap that needs such a distortion, or an order of the orbitals or charges.", "By the formula's charges, its Ir has four 5d electrons, and in an octahedron spin–orbit coupling usually leaves such an ion with no moment (J = 0). So the real crystal may well have no moments on Ir, and no order of them. In our tests K₂OsBr₆ and Ba₂YIrO₆ kept their moments even with the coupling, though both are really non-magnetic (Warzanowski et al., doi:10.1103/PhysRevB.108.125120, 2023; and Hammerath et al., arXiv:1707.06027, 2017)."]}, "run_times": {"this_property": ["r²SCAN single point with force-theorem magnetic anisotropy, 2 runs (20 atoms, 196 k-points, spin-polarised): 22 s and 2.1 min (1,568-point k-mesh for the non-self-consistent bands) on 16 vCPUs (AMD EPYC).", "pymatgen, Ewald sums of magnetic dipoles: 2 s on 4 vCPUs (AMD EPYC).", "Together these used 40 vCPU-minutes."]}}